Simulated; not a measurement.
{"material": "amorphous Al₂Zn₂O₅ on 4H-SiC", "family": "amorphous insulators on GaN and silicon carbide", "design": {"channel": "4H-SiC", "host": "Al", "guest": "Zn", "share": 0.5, "nitrogen": 0}, "what": "one periodic stack of amorphous Al₂Zn₂O₅ and 4H-SiC(0001), with two interfaces", "formula": "Al28Zn28C120H24O82Si120", "method": "Quenched from the melt with the learned potential PET-MAD, and partly relaxed in r²SCAN with the channel's inner planes held. The barriers use this stack's line-up, HSE06 edges for the channel, and dielectric-dependent PBE0 edges for the vibrating glass. The channel is two mirrored halves, whose backs are capped with hydrogen and face each other across a gap.", "check_against_measurements": {"summary": "Barriers for holes were compared with 18 photoemission values from three groups, mostly of simple oxides on GaN. A change of insulator within one group's values was 0.63 eV off, against 1.03 eV for predicting no change, but among the metal oxides alone it was hardly better than predicting no change. Barriers for electrons failed the same check (1.6 eV off, no better than no change), and oxynitrides, the interface's own dipole and the other properties are unchecked.", "properties": {"barrier for holes": {"bar": "missed, with an error in a change of 0.63 eV, where 0.5 was allowed and predicting no change gives 1.03", "least_change_taken_as_resolved": "0.65 eV"}}, "failed": {"barrier for electrons": "an error in a change of 1.63 eV, against a bar of 0.50 and 1.60 for predicting no change"}}, "known_limit": "Against 12 measured cases on GaN and SiC, ten of this method's conduction edges were within about 0.8 eV, as often high as low. MgO's was about 3 eV too low, and that of an oxide of Al and Ti 1.5 eV too high. So a change in the barrier for electrons between insulators was no better than predicting none.", "caveats": ["By our own rule, a cell is partly crystallised if its cations' strongest Bragg peak is over half a perfect crystal's. Glassy ones have 0.15 to 0.4 of it, and some lie between.", "The hybrid's gaps of these glasses can miss those of real films by about 2 eV either way. Silica's is 9.9 eV against a measured 8.9 (Afanas'ev and Stesmans, 2000), and MgO's barriers on GaN are 2.3 eV for holes and 0.1 for electrons, against a measured 1.2 and 2.8 (Supardan and colleagues, 2019)."], "against_photoemission": "This very pair wasn't compared. In the check's Al₂O₃ on 4H-SiC, the insulator's conduction edge over the channel's valence edge is 0.82 eV below one group's measured value, and the barrier for holes is 0.71 eV above one group's measured value. In the check's Al₂Hf₂O₇ on 4H-SiC, the insulator's conduction edge over the channel's valence edge is 0.24 eV below one group's measured value, and the barrier for holes is 1.01 eV above one group's measured value. This design may miss by another amount.", "quench_ps": 13.8, "partly_crystallised": false, "strongest_bragg_peak_of_the_cations": 0.252, "barriers_ev": {"electrons": -0.947, "holes": 3.111}, "r2scan_gap_at_one_k_point_ev": 1.195, "largest_force_left_ev_angstrom": 0.142, "structure_from_learned_potential": {"lattice_angstrom": [[9.228, 5.328, 0.0], [-9.228, 5.328, 0.0], [0.0, 0.0, 46.892]], "sites_fractional": [["Si", 0.0005, 0.5053, 0.5841], ["Si", 0.166, 0.8328, 0.5839], ["Si", 0.9991, 0.0029, 0.5844], ["Si", 0.1621, 0.3362, 0.5858], ["Si", 0.3339, 0.6694, 0.5838], ["Si", 0.3323, 0.1716, 0.5834], ["Si", 0.5009, 0.5043, 0.5836], ["Si", 0.6674, 0.8355, 0.5835], ["Si", 0.5014, 0.0063, 0.5848], ["Si", 0.6662, 0.3356, 0.5849], ["Si", 0.8293, 0.6694, 0.5857], ["Si", 0.8298, 0.1683, 0.5854], ["C", 0.1665, 0.6685, 0.57], ["C", 0.3321, 0.0021, 0.5713], ["C", 0.1646, 0.1702, 0.5711], ["C", 0.3316, 0.5005, 0.5714], ["C", 0.5012, 0.8382, 0.5714], ["C", 0.501, 0.3366, 0.5709], ["C", 0.6667, 0.6698, 0.5701], ["C", 0.8333, 0.0038, 0.5712], ["C", 0.6666, 0.1704, 0.5709], ["C", 0.8319, 0.5035, 0.5719], ["C", 0.9986, 0.8345, 0.5719], ["C", 0.9965, 0.3357, 0.5717], ["Si", 0.1665, 0.6668, 0.5304], ["Si", 0.3331, 0.0001, 0.5309], ["Si", 0.1661, 0.1674, 0.5309], ["Si", 0.3326, 0.4996, 0.531], ["Si", 0.5002, 0.8344, 0.5309], ["Si", 0.5004, 0.3339, 0.5307], ["Si", 0.6669, 0.6672, 0.5304], ["Si", 0.8334, 0.0009, 0.5309], ["Si", 0.6668, 0.1674, 0.5308], ["Si", 0.8329, 0.5006, 0.5311], ["Si", 0.9995, 0.8333, 0.5311], ["Si", 0.9993, 0.3335, 0.5312], ["C", 0.1667, 0.5, 0.5174], ["C", 0.3333, 0.8333, 0.5174], ["C", 0.1667, 1.0, 0.5174], ["C", 0.3333, 0.3333, 0.5174], ["C", 0.5, 0.6667, 0.5174], ["C", 0.5, 0.1667, 0.5174], ["C", 0.6667, 0.5, 0.5174], ["C", 0.8333, 0.8333, 0.5174], ["C", 0.6667, 1.0, 0.5174], ["C", 0.8333, 0.3333, 0.5174], ["C", 0.0, 0.6667, 0.5174], ["C", 0.0, 0.1667, 0.5174], ["Si", 0.1667, 0.5, 0.477], ["Si", 0.3333, 0.8333, 0.477], ["Si", 0.1667, 1.0, 0.477], ["Si", 0.3333, 0.3333, 0.477], ["Si", 0.5, 0.6667, 0.477], ["Si", 0.5, 0.1667, 0.477], ["Si", 0.6667, 0.5, 0.477], ["Si", 0.8333, 0.8333, 0.477], ["Si", 0.6667, 1.0, 0.477], ["Si", 0.8333, 0.3333, 0.477], ["Si", 0.0, 0.6667, 0.477], ["Si", 0.0, 0.1667, 0.477], ["C", 0.1667, 0.6667, 0.4636], ["C", 0.3333, 0.0, 0.4636], ["C", 0.1667, 0.1667, 0.4636], ["C", 0.3333, 0.5, 0.4636], ["C", 0.5, 0.8333, 0.4636], ["C", 0.5, 0.3333, 0.4636], ["C", 0.6667, 0.6667, 0.4636], ["C", 0.8333, 0.0, 0.4636], ["C", 0.6667, 0.1667, 0.4636], ["C", 0.8333, 0.5, 0.4636], ["C", 0.0, 0.8333, 0.4636], ["C", 0.0, 0.3333, 0.4636], ["Si", 0.1667, 0.6667, 0.4233], ["Si", 0.3333, 0.0, 0.4233], ["Si", 0.1667, 0.1667, 0.4233], ["Si", 0.3333, 0.5, 0.4233], ["Si", 0.5, 0.8333, 0.4233], ["Si", 0.5, 0.3333, 0.4233], ["Si", 0.6667, 0.6667, 0.4233], ["Si", 0.8333, 0.0, 0.4233], ["Si", 0.6667, 0.1667, 0.4233], ["Si", 0.8333, 0.5, 0.4233], ["Si", 0.0, 0.8333, 0.4233], ["Si", 0.0, 0.3333, 0.4233], ["C", 1.0, 0.5, 0.41], ["C", 0.1667, 0.8333, 0.41], ["C", 0.0, 0.0, 0.41], ["C", 0.1667, 0.3333, 0.41], ["C", 0.3333, 0.6667, 0.41], ["C", 0.3333, 0.1667, 0.41], ["C", 0.5, 0.5, 0.41], ["C", 0.6667, 0.8333, 0.41], ["C", 0.5, 1.0, 0.41], ["C", 0.6667, 0.3333, 0.41], ["C", 0.8333, 0.6667, 0.41], ["C", 0.8333, 0.1667, 0.41], ["Si", 1.0, 0.5, 0.3696], ["Si", 0.1667, 0.8333, 0.3696], ["Si", 0.0, 0.0, 0.3696], ["Si", 0.1667, 0.3333, 0.3696], ["Si", 0.3333, 0.6667, 0.3696], ["Si", 0.3333, 0.1667, 0.3696], ["Si", 0.5, 0.5, 0.3696], ["Si", 0.6667, 0.8333, 0.3696], ["Si", 0.5, 1.0, 0.3696], ["Si", 0.6667, 0.3333, 0.3696], ["Si", 0.8333, 0.6667, 0.3696], ["Si", 0.8333, 0.1667, 0.3696], ["C", 0.1667, 0.6667, 0.3562], ["C", 0.3333, 0.0, 0.3562], ["C", 0.1667, 0.1667, 0.3562], ["C", 0.3333, 0.5, 0.3562], ["C", 0.5, 0.8333, 0.3562], ["C", 0.5, 0.3333, 0.3562], ["C", 0.6667, 0.6667, 0.3562], ["C", 0.8333, 0.0, 0.3562], ["C", 0.6667, 0.1667, 0.3562], ["C", 0.8333, 0.5, 0.3562], ["C", 0.0, 0.8333, 0.3562], ["C", 0.0, 0.3333, 0.3562], ["H", 0.1667, 0.6667, 0.3334], ["H", 0.3333, 0.0, 0.3334], ["H", 0.1667, 0.1667, 0.3334], ["H", 0.3333, 0.5, 0.3334], ["H", 0.5, 0.8333, 0.3334], ["H", 0.5, 0.3333, 0.3334], ["H", 0.6667, 0.6667, 0.3334], ["H", 0.8333, 0.0, 0.3334], ["H", 0.6667, 0.1667, 0.3334], ["H", 0.8333, 0.5, 0.3334], ["H", 0.0, 0.8333, 0.3334], ["H", 0.0, 0.3333, 0.3334], ["Si", 0.0037, 0.5062, 0.9994], ["Si", 0.1676, 0.8347, 0.999], ["Si", 0.002, 0.9997, 0.9993], ["Si", 0.1652, 0.3368, 0.0011], ["Si", 0.3331, 0.6669, 0.0024], ["Si", 0.335, 0.1713, 0.0003], ["Si", 0.5025, 0.4996, 0.001], ["Si", 0.6622, 0.8305, 0.9973], ["Si", 0.499, 0.0077, 0.9992], ["Si", 0.673, 0.3368, 0.9989], ["Si", 0.8351, 0.6726, 0.9984], ["Si", 0.8357, 0.165, 0.9991], ["C", 0.1682, 0.6696, 0.0141], ["C", 0.3326, 0.0037, 0.0134], ["C", 0.1675, 0.1703, 0.013], ["C", 0.3337, 0.4997, 0.0144], ["C", 0.5001, 0.8384, 0.0124], ["C", 0.5038, 0.3335, 0.0133], ["C", 0.6669, 0.6684, 0.013], ["C", 0.8323, 0.9966, 0.0121], ["C", 0.6696, 0.1682, 0.0125], ["C", 0.8358, 0.5047, 0.0125], ["C", 0.0021, 0.835, 0.0131], ["C", 0.9993, 0.3354, 0.0132], ["Si", 0.1665, 0.6673, 0.0539], ["Si", 0.3331, 0.0005, 0.0535], ["Si", 0.1667, 0.1671, 0.0536], ["Si", 0.3331, 0.4996, 0.0543], ["Si", 0.5006, 0.835, 0.0532], ["Si", 0.501, 0.3332, 0.0536], ["Si", 0.6672, 0.6675, 0.0532], ["Si", 0.8326, 0.9986, 0.0529], ["Si", 0.6671, 0.1668, 0.0531], ["Si", 0.8337, 0.501, 0.053], ["Si", 0.0002, 0.8334, 0.0532], ["Si", 0.9997, 0.3337, 0.0536], ["C", 0.1667, 0.5, 0.067], ["C", 0.3333, 0.8333, 0.067], ["C", 0.1667, 1.0, 0.067], ["C", 0.3333, 0.3333, 0.067], ["C", 0.5, 0.6667, 0.067], ["C", 0.5, 0.1667, 0.067], ["C", 0.6667, 0.5, 0.067], ["C", 0.8333, 0.8333, 0.067], ["C", 0.6667, 1.0, 0.067], ["C", 0.8333, 0.3333, 0.067], ["C", 0.0, 0.6667, 0.067], ["C", 0.0, 0.1667, 0.067], ["Si", 0.1667, 0.5, 0.1074], ["Si", 0.3333, 0.8333, 0.1074], ["Si", 0.1667, 1.0, 0.1074], ["Si", 0.3333, 0.3333, 0.1074], ["Si", 0.5, 0.6667, 0.1074], ["Si", 0.5, 0.1667, 0.1074], ["Si", 0.6667, 0.5, 0.1074], ["Si", 0.8333, 0.8333, 0.1074], ["Si", 0.6667, 1.0, 0.1074], ["Si", 0.8333, 0.3333, 0.1074], ["Si", 0.0, 0.6667, 0.1074], ["Si", 0.0, 0.1667, 0.1074], ["C", 0.1667, 0.6667, 0.1208], ["C", 0.3333, 0.0, 0.1208], ["C", 0.1667, 0.1667, 0.1208], ["C", 0.3333, 0.5, 0.1208], ["C", 0.5, 0.8333, 0.1208], ["C", 0.5, 0.3333, 0.1208], ["C", 0.6667, 0.6667, 0.1208], ["C", 0.8333, 0.0, 0.1208], ["C", 0.6667, 0.1667, 0.1208], ["C", 0.8333, 0.5, 0.1208], ["C", 0.0, 0.8333, 0.1208], ["C", 0.0, 0.3333, 0.1208], ["Si", 0.1667, 0.6667, 0.1611], ["Si", 0.3333, 0.0, 0.1611], ["Si", 0.1667, 0.1667, 0.1611], ["Si", 0.3333, 0.5, 0.1611], ["Si", 0.5, 0.8333, 0.1611], ["Si", 0.5, 0.3333, 0.1611], ["Si", 0.6667, 0.6667, 0.1611], ["Si", 0.8333, 0.0, 0.1611], ["Si", 0.6667, 0.1667, 0.1611], ["Si", 0.8333, 0.5, 0.1611], ["Si", 0.0, 0.8333, 0.1611], ["Si", 0.0, 0.3333, 0.1611], ["C", 1.0, 0.5, 0.1744], ["C", 0.1667, 0.8333, 0.1744], ["C", 0.0, 0.0, 0.1744], ["C", 0.1667, 0.3333, 0.1744], ["C", 0.3333, 0.6667, 0.1744], ["C", 0.3333, 0.1667, 0.1744], ["C", 0.5, 0.5, 0.1744], ["C", 0.6667, 0.8333, 0.1744], ["C", 0.5, 1.0, 0.1744], ["C", 0.6667, 0.3333, 0.1744], ["C", 0.8333, 0.6667, 0.1744], ["C", 0.8333, 0.1667, 0.1744], ["Si", 1.0, 0.5, 0.2148], ["Si", 0.1667, 0.8333, 0.2148], ["Si", 0.0, 0.0, 0.2148], ["Si", 0.1667, 0.3333, 0.2148], ["Si", 0.3333, 0.6667, 0.2148], ["Si", 0.3333, 0.1667, 0.2148], ["Si", 0.5, 0.5, 0.2148], ["Si", 0.6667, 0.8333, 0.2148], ["Si", 0.5, 1.0, 0.2148], ["Si", 0.6667, 0.3333, 0.2148], ["Si", 0.8333, 0.6667, 0.2148], ["Si", 0.8333, 0.1667, 0.2148], ["C", 0.1667, 0.6667, 0.2282], ["C", 0.3333, 0.0, 0.2282], ["C", 0.1667, 0.1667, 0.2282], ["C", 0.3333, 0.5, 0.2282], ["C", 0.5, 0.8333, 0.2282], ["C", 0.5, 0.3333, 0.2282], ["C", 0.6667, 0.6667, 0.2282], ["C", 0.8333, 0.0, 0.2282], ["C", 0.6667, 0.1667, 0.2282], ["C", 0.8333, 0.5, 0.2282], ["C", 0.0, 0.8333, 0.2282], ["C", 0.0, 0.3333, 0.2282], ["H", 0.1667, 0.6667, 0.251], ["H", 0.3333, 0.0, 0.251], ["H", 0.1667, 0.1667, 0.251], ["H", 0.3333, 0.5, 0.251], ["H", 0.5, 0.8333, 0.251], ["H", 0.5, 0.3333, 0.251], ["H", 0.6667, 0.6667, 0.251], ["H", 0.8333, 0.0, 0.251], ["H", 0.6667, 0.1667, 0.251], ["H", 0.8333, 0.5, 0.251], ["H", 0.0, 0.8333, 0.251], ["H", 0.0, 0.3333, 0.251], ["Zn", 0.6082, 0.9828, 0.7883], ["Al", 0.1886, 0.6697, 0.6373], ["O", 0.4825, 0.8484, 0.9183], ["Al", 0.3418, 0.7813, 0.8939], ["Al", 0.3233, 0.2737, 0.7485], ["O", 0.1867, 0.6537, 0.9123], ["O", 0.0489, 0.4666, 0.7375], ["O", 0.9452, 0.4568, 0.8271], ["O", 0.9395, 0.9175, 0.7371], ["Zn", 0.8348, 0.0321, 0.8234], ["O", 0.3317, 0.6508, 0.9673], ["Zn", 0.1321, 0.9276, 0.7387], ["O", 0.8529, 0.1654, 0.9647], ["O", 0.2075, 0.34, 0.7567], ["O", 0.4762, 0.5574, 0.8126], ["Al", 0.5627, 0.48, 0.7928], ["Zn", 0.8529, 0.8335, 0.8777], ["O", 0.2523, 0.1201, 0.7713], ["Zn", 0.1194, 0.1895, 0.7901], ["Zn", 0.7663, 0.3794, 0.806], ["Zn", 0.8554, 0.7811, 0.8105], ["Zn", 0.9425, 0.0376, 0.7006], ["O", 0.1121, 0.7362, 0.7241], ["O", 0.3154, 0.9649, 0.8177], ["O", 0.2843, 0.8815, 0.8726], ["O", 0.7232, 0.7463, 0.9113], ["O", 0.3095, 0.5053, 0.7083], ["O", 0.1202, 0.3483, 0.8088], ["O", 0.1912, 0.0375, 0.6656], ["Zn", 0.3031, 0.5239, 0.8866], ["Al", 0.3386, 0.1263, 0.6895], ["O", 0.998, 0.7539, 0.831], ["O", 0.826, 0.4169, 0.7665], ["Zn", 0.7642, 0.1881, 0.6992], ["Zn", 0.8975, 0.2854, 0.7561], ["Zn", 0.4962, 0.3476, 0.6431], ["O", 0.5228, 0.7138, 0.6658], ["Zn", 0.8469, 0.5124, 0.6468], ["Al", 0.0214, 0.5422, 0.9286], ["O", 0.865, 0.1214, 0.7284], ["Zn", 0.8247, 0.6954, 0.6925], ["O", 0.5675, 0.3248, 0.8073], ["O", 0.1764, 0.833, 0.9645], ["O", 0.855, 0.5387, 0.9199], ["Al", 0.4532, 0.1383, 0.9402], ["O", 0.8104, 0.3174, 0.6652], ["O", 0.1271, 0.5565, 0.6686], ["O", 0.3237, 0.0126, 0.7177], ["Zn", 0.3359, 0.8189, 0.9493], ["O", 0.1502, 0.3894, 0.8669], ["O", 0.1693, 0.8222, 0.6195], ["Zn", 0.6662, 0.3831, 0.7403], ["O", 0.2747, 0.0494, 0.919], ["O", 0.169, 0.3509, 0.964], ["O", 0.4186, 0.5711, 0.9191], ["O", 0.5087, 0.0297, 0.6197], ["Zn", 0.0047, 0.864, 0.6472], ["O", 0.0127, 0.5246, 0.6193], ["O", 0.6421, 0.8164, 0.963], ["Al", 0.2331, 0.3358, 0.6911], ["O", 0.4912, 0.1786, 0.666], ["Zn", 0.2764, 0.7901, 0.7765], ["O", 0.667, 0.3324, 0.6207], ["Al", 0.224, 0.4968, 0.741], ["Al", 0.172, 0.943, 0.8899], ["Al", 0.639, 0.6715, 0.6397], ["O", 0.5864, 0.2234, 0.9149], ["O", 0.9286, 0.3482, 0.9214], ["O", 0.8377, 0.6893, 0.9644], ["Al", 0.166, 0.094, 0.9417], ["O", 0.3327, 0.1793, 0.6183], ["Al", 0.4796, 0.0209, 0.7308], ["O", 0.086, 0.1797, 0.9198], ["O", 0.5358, 0.9, 0.8241], ["O", 0.6662, 0.8603, 0.7624], ["O", 0.6261, 0.1953, 0.7253], ["O", 0.3941, 0.7149, 0.8641], ["Zn", 0.33, 0.0027, 0.64], ["O", 0.8213, 0.5817, 0.7266], ["Al", 0.7497, 0.3459, 0.9299], ["O", 0.9852, 0.698, 0.6694], ["O", 0.0171, 0.5156, 0.9653], ["Zn", 0.7581, 0.7058, 0.7473], ["Al", 0.0233, 0.3483, 0.8393], ["Zn", 0.0647, 0.1813, 0.8781], ["Al", 0.3601, 0.8469, 0.8383], ["Al", 0.3429, 0.5034, 0.9525], ["O", 0.5025, 0.3992, 0.7576], ["O", 0.8158, 0.6697, 0.6211], ["O", 0.1213, 0.0387, 0.865], ["O", 0.8107, 0.1591, 0.6207], ["O", 0.8125, 0.1266, 0.7843], ["O", 0.3273, 0.6722, 0.618], ["Zn", 0.1458, 0.9561, 0.8313], ["Al", 0.9962, 0.2515, 0.9414], ["O", 0.2856, 0.2289, 0.7122], ["O", 0.4952, 0.874, 0.715], ["O", 0.4476, 0.9802, 0.7674], ["O", 0.909, 0.1719, 0.8518], ["O", 0.5185, 0.5162, 0.6182], ["Zn", 0.2908, 0.5336, 0.8062], ["Al", 0.1354, 0.7033, 0.6886], ["O", 0.7359, 0.628, 0.7856], ["O", 0.3809, 0.3963, 0.6686], ["O", 0.3068, 0.821, 0.6674], ["O", 0.9962, 0.0042, 0.6196], ["Al", 0.4895, 0.8539, 0.6761], ["Al", 0.9746, 0.5826, 0.7463], ["Al", 0.6531, 0.1747, 0.6441], ["O", 0.4838, 0.4893, 0.9667], ["O", 0.9954, 0.8263, 0.9039], ["Al", 0.0495, 0.6395, 0.8147], ["O", 0.7664, 0.8347, 0.8424], ["O", 0.2362, 0.6843, 0.8172], ["O", 0.333, 0.1762, 0.9642], ["Al", 0.5199, 0.7572, 0.7395], ["O", 0.673, 0.3307, 0.9644], ["O", 0.483, 0.0203, 0.964], ["Al", 0.8508, 0.7021, 0.9279], ["Zn", 0.5557, 0.7343, 0.8375], ["Zn", 0.7983, 0.9924, 0.6443], ["O", 0.5886, 0.6605, 0.7211], ["Zn", 0.0111, 0.3571, 0.6517], ["Al", 0.4946, 0.5672, 0.6887], ["Zn", 0.4182, 0.1316, 0.7941], ["O", 0.0609, 0.2258, 0.6765], ["O", 0.0625, 0.6867, 0.7778], ["O", 0.8565, 0.8869, 0.6719], ["O", 0.6547, 0.5699, 0.6694], ["Al", 0.8514, 0.003, 0.7599], ["Zn", 0.1609, 0.1762, 0.6405], ["O", 0.6467, 0.0267, 0.6674], ["O", 0.9486, 0.9903, 0.7932], ["Al", 0.5789, 0.7562, 0.9285], ["O", 0.6744, 0.8271, 0.6185], ["O", 0.0222, 0.0101, 0.9649], ["O", 0.3507, 0.6594, 0.7589], ["O", 0.1434, 0.3278, 0.6204]]}, "structure_after_r2scan": {"lattice_angstrom": [[9.228, 5.328, 0.0], [-9.228, 5.328, 0.0], [0.0, 0.0, 46.892]], "sites_fractional": [["Si", 0.9998, 0.5021, 0.5839], ["Si", 0.1653, 0.8297, 0.5839], ["Si", 0.9983, 0.9997, 0.5846], ["Si", 0.1615, 0.3329, 0.5859], ["Si", 0.3335, 0.6663, 0.5838], ["Si", 0.3318, 0.1685, 0.5837], ["Si", 0.5003, 0.5012, 0.5839], ["Si", 0.666, 0.8316, 0.5836], ["Si", 0.5008, 0.0031, 0.5847], ["Si", 0.6658, 0.3325, 0.585], ["Si", 0.8288, 0.6665, 0.5856], ["Si", 0.8291, 0.165, 0.5852], ["C", 0.1661, 0.6659, 0.5701], ["C", 0.3315, 0.9994, 0.5715], ["C", 0.1643, 0.1673, 0.5713], ["C", 0.3313, 0.4977, 0.5716], ["C", 0.5006, 0.8353, 0.5715], ["C", 0.5004, 0.3337, 0.5712], ["C", 0.6659, 0.6666, 0.5702], ["C", 0.8324, 0.0004, 0.5714], ["C", 0.6661, 0.1677, 0.571], ["C", 0.8313, 0.5007, 0.5721], ["C", 0.9983, 0.8321, 0.572], ["C", 0.9962, 0.3329, 0.5718], ["Si", 0.1665, 0.6664, 0.5303], ["Si", 0.3329, 0.9996, 0.5309], ["Si", 0.1661, 0.167, 0.531], ["Si", 0.3326, 0.4991, 0.5311], ["Si", 0.5002, 0.8339, 0.5309], ["Si", 0.5003, 0.3335, 0.5308], ["Si", 0.6667, 0.6666, 0.5304], ["Si", 0.8333, 0.0004, 0.5309], ["Si", 0.6668, 0.167, 0.5308], ["Si", 0.8327, 0.5002, 0.5311], ["Si", 0.9994, 0.8329, 0.5311], ["Si", 0.9992, 0.3331, 0.5311], ["C", 0.1667, 0.5, 0.5174], ["C", 0.3333, 0.8333, 0.5174], ["C", 0.1667, 1.0, 0.5174], ["C", 0.3333, 0.3333, 0.5174], ["C", 0.5, 0.6667, 0.5174], ["C", 0.5, 0.1667, 0.5174], ["C", 0.6667, 0.5, 0.5174], ["C", 0.8333, 0.8333, 0.5174], ["C", 0.6667, 1.0, 0.5174], ["C", 0.8333, 0.3333, 0.5174], ["C", 0.0, 0.6667, 0.5174], ["C", 0.0, 0.1667, 0.5174], ["Si", 0.1667, 0.5, 0.477], ["Si", 0.3333, 0.8333, 0.477], ["Si", 0.1667, 1.0, 0.477], ["Si", 0.3333, 0.3333, 0.477], ["Si", 0.5, 0.6667, 0.477], ["Si", 0.5, 0.1667, 0.477], ["Si", 0.6667, 0.5, 0.477], ["Si", 0.8333, 0.8333, 0.477], ["Si", 0.6667, 1.0, 0.477], ["Si", 0.8333, 0.3333, 0.477], ["Si", 0.0, 0.6667, 0.477], ["Si", 0.0, 0.1667, 0.477], ["C", 0.1667, 0.6667, 0.4636], ["C", 0.3333, 0.0, 0.4636], ["C", 0.1667, 0.1667, 0.4636], ["C", 0.3333, 0.5, 0.4636], ["C", 0.5, 0.8333, 0.4636], ["C", 0.5, 0.3333, 0.4636], ["C", 0.6667, 0.6667, 0.4636], ["C", 0.8333, 0.0, 0.4636], ["C", 0.6667, 0.1667, 0.4636], ["C", 0.8333, 0.5, 0.4636], ["C", 0.0, 0.8333, 0.4636], ["C", 0.0, 0.3333, 0.4636], ["Si", 0.1667, 0.6667, 0.4233], ["Si", 0.3333, 0.0, 0.4233], ["Si", 0.1667, 0.1667, 0.4233], ["Si", 0.3333, 0.5, 0.4233], ["Si", 0.5, 0.8333, 0.4233], ["Si", 0.5, 0.3333, 0.4233], ["Si", 0.6667, 0.6667, 0.4233], ["Si", 0.8333, 0.0, 0.4233], ["Si", 0.6667, 0.1667, 0.4233], ["Si", 0.8333, 0.5, 0.4233], ["Si", 0.0, 0.8333, 0.4233], ["Si", 0.0, 0.3333, 0.4233], ["C", 1.0, 0.5, 0.41], ["C", 0.1667, 0.8333, 0.41], ["C", 0.0, 0.0, 0.41], ["C", 0.1667, 0.3333, 0.41], ["C", 0.3333, 0.6667, 0.41], ["C", 0.3333, 0.1667, 0.41], ["C", 0.5, 0.5, 0.41], ["C", 0.6667, 0.8333, 0.41], ["C", 0.5, 1.0, 0.41], ["C", 0.6667, 0.3333, 0.41], ["C", 0.8333, 0.6667, 0.41], ["C", 0.8333, 0.1667, 0.41], ["Si", 1.0, 0.5, 0.3696], ["Si", 0.1667, 0.8333, 0.3696], ["Si", 0.0, 0.0, 0.3696], ["Si", 0.1667, 0.3333, 0.3696], ["Si", 0.3333, 0.6667, 0.3696], ["Si", 0.3333, 0.1667, 0.3696], ["Si", 0.5, 0.5, 0.3696], ["Si", 0.6667, 0.8333, 0.3696], ["Si", 0.5, 1.0, 0.3696], ["Si", 0.6667, 0.3333, 0.3696], ["Si", 0.8333, 0.6667, 0.3696], ["Si", 0.8333, 0.1667, 0.3696], ["C", 0.1667, 0.6667, 0.3562], ["C", 0.3333, 0.0, 0.3562], ["C", 0.1667, 0.1667, 0.3562], ["C", 0.3333, 0.5, 0.3562], ["C", 0.5, 0.8333, 0.3562], ["C", 0.5, 0.3333, 0.3562], ["C", 0.6667, 0.6667, 0.3562], ["C", 0.8333, 0.0, 0.3562], ["C", 0.6667, 0.1667, 0.3562], ["C", 0.8333, 0.5, 0.3562], ["C", 0.0, 0.8333, 0.3562], ["C", 0.0, 0.3333, 0.3562], ["H", 0.1667, 0.6667, 0.3334], ["H", 0.3333, 0.0, 0.3334], ["H", 0.1667, 0.1667, 0.3334], ["H", 0.3333, 0.5, 0.3334], ["H", 0.5, 0.8333, 0.3334], ["H", 0.5, 0.3333, 0.3334], ["H", 0.6667, 0.6667, 0.3334], ["H", 0.8333, 0.0, 0.3334], ["H", 0.6667, 0.1667, 0.3334], ["H", 0.8333, 0.5, 0.3334], ["H", 0.0, 0.8333, 0.3334], ["H", 0.0, 0.3333, 0.3334], ["Si", 0.003, 0.5039, 0.9997], ["Si", 0.1677, 0.8329, 0.9991], ["Si", 0.0022, 0.9982, 0.9996], ["Si", 0.1647, 0.3346, 0.0014], ["Si", 0.3329, 0.6648, 0.0024], ["Si", 0.3351, 0.1697, 0.0007], ["Si", 0.5026, 0.4983, 0.0012], ["Si", 0.663, 0.8292, 0.9977], ["Si", 0.4993, 0.0056, 0.9997], ["Si", 0.6714, 0.334, 0.999], ["Si", 0.8347, 0.6702, 0.9989], ["Si", 0.8357, 0.1637, 0.9994], ["C", 0.168, 0.6676, 0.014], ["C", 0.3326, 0.0021, 0.0135], ["C", 0.1675, 0.1689, 0.0131], ["C", 0.3335, 0.4981, 0.0144], ["C", 0.5001, 0.8363, 0.0124], ["C", 0.5037, 0.3324, 0.0133], ["C", 0.667, 0.6669, 0.0131], ["C", 0.8326, 0.9955, 0.0121], ["C", 0.6698, 0.1668, 0.0126], ["C", 0.8349, 0.5021, 0.0123], ["C", 0.002, 0.8334, 0.0131], ["C", 0.9993, 0.334, 0.0133], ["Si", 0.1664, 0.6671, 0.0538], ["Si", 0.3329, 0.0002, 0.0536], ["Si", 0.1667, 0.1669, 0.0537], ["Si", 0.333, 0.4993, 0.0543], ["Si", 0.5005, 0.8346, 0.0533], ["Si", 0.5011, 0.333, 0.0536], ["Si", 0.6672, 0.6671, 0.0533], ["Si", 0.8326, 0.9982, 0.0529], ["Si", 0.6672, 0.1665, 0.0532], ["Si", 0.8335, 0.5005, 0.053], ["Si", 0.0003, 0.8331, 0.0533], ["Si", 0.9997, 0.3335, 0.0536], ["C", 0.1667, 0.5, 0.067], ["C", 0.3333, 0.8333, 0.067], ["C", 0.1667, 1.0, 0.067], ["C", 0.3333, 0.3333, 0.067], ["C", 0.5, 0.6667, 0.067], ["C", 0.5, 0.1667, 0.067], ["C", 0.6667, 0.5, 0.067], ["C", 0.8333, 0.8333, 0.067], ["C", 0.6667, 1.0, 0.067], ["C", 0.8333, 0.3333, 0.067], ["C", 0.0, 0.6667, 0.067], ["C", 0.0, 0.1667, 0.067], ["Si", 0.1667, 0.5, 0.1074], ["Si", 0.3333, 0.8333, 0.1074], ["Si", 0.1667, 1.0, 0.1074], ["Si", 0.3333, 0.3333, 0.1074], ["Si", 0.5, 0.6667, 0.1074], ["Si", 0.5, 0.1667, 0.1074], ["Si", 0.6667, 0.5, 0.1074], ["Si", 0.8333, 0.8333, 0.1074], ["Si", 0.6667, 1.0, 0.1074], ["Si", 0.8333, 0.3333, 0.1074], ["Si", 0.0, 0.6667, 0.1074], ["Si", 0.0, 0.1667, 0.1074], ["C", 0.1667, 0.6667, 0.1208], ["C", 0.3333, 0.0, 0.1208], ["C", 0.1667, 0.1667, 0.1208], ["C", 0.3333, 0.5, 0.1208], ["C", 0.5, 0.8333, 0.1208], ["C", 0.5, 0.3333, 0.1208], ["C", 0.6667, 0.6667, 0.1208], ["C", 0.8333, 0.0, 0.1208], ["C", 0.6667, 0.1667, 0.1208], ["C", 0.8333, 0.5, 0.1208], ["C", 0.0, 0.8333, 0.1208], ["C", 0.0, 0.3333, 0.1208], ["Si", 0.1667, 0.6667, 0.1611], ["Si", 0.3333, 0.0, 0.1611], ["Si", 0.1667, 0.1667, 0.1611], ["Si", 0.3333, 0.5, 0.1611], ["Si", 0.5, 0.8333, 0.1611], ["Si", 0.5, 0.3333, 0.1611], ["Si", 0.6667, 0.6667, 0.1611], ["Si", 0.8333, 0.0, 0.1611], ["Si", 0.6667, 0.1667, 0.1611], ["Si", 0.8333, 0.5, 0.1611], ["Si", 0.0, 0.8333, 0.1611], ["Si", 0.0, 0.3333, 0.1611], ["C", 1.0, 0.5, 0.1744], ["C", 0.1667, 0.8333, 0.1744], ["C", 0.0, 0.0, 0.1744], ["C", 0.1667, 0.3333, 0.1744], ["C", 0.3333, 0.6667, 0.1744], ["C", 0.3333, 0.1667, 0.1744], ["C", 0.5, 0.5, 0.1744], ["C", 0.6667, 0.8333, 0.1744], ["C", 0.5, 1.0, 0.1744], ["C", 0.6667, 0.3333, 0.1744], ["C", 0.8333, 0.6667, 0.1744], ["C", 0.8333, 0.1667, 0.1744], ["Si", 1.0, 0.5, 0.2148], ["Si", 0.1667, 0.8333, 0.2148], ["Si", 0.0, 0.0, 0.2148], ["Si", 0.1667, 0.3333, 0.2148], ["Si", 0.3333, 0.6667, 0.2148], ["Si", 0.3333, 0.1667, 0.2148], ["Si", 0.5, 0.5, 0.2148], ["Si", 0.6667, 0.8333, 0.2148], ["Si", 0.5, 1.0, 0.2148], ["Si", 0.6667, 0.3333, 0.2148], ["Si", 0.8333, 0.6667, 0.2148], ["Si", 0.8333, 0.1667, 0.2148], ["C", 0.1667, 0.6667, 0.2282], ["C", 0.3333, 0.0, 0.2282], ["C", 0.1667, 0.1667, 0.2282], ["C", 0.3333, 0.5, 0.2282], ["C", 0.5, 0.8333, 0.2282], ["C", 0.5, 0.3333, 0.2282], ["C", 0.6667, 0.6667, 0.2282], ["C", 0.8333, 0.0, 0.2282], ["C", 0.6667, 0.1667, 0.2282], ["C", 0.8333, 0.5, 0.2282], ["C", 0.0, 0.8333, 0.2282], ["C", 0.0, 0.3333, 0.2282], ["H", 0.1667, 0.6667, 0.251], ["H", 0.3333, 0.0, 0.251], ["H", 0.1667, 0.1667, 0.251], ["H", 0.3333, 0.5, 0.251], ["H", 0.5, 0.8333, 0.251], ["H", 0.5, 0.3333, 0.251], ["H", 0.6667, 0.6667, 0.251], ["H", 0.8333, 0.0, 0.251], ["H", 0.6667, 0.1667, 0.251], ["H", 0.8333, 0.5, 0.251], ["H", 0.0, 0.8333, 0.251], ["H", 0.0, 0.3333, 0.251], ["Zn", 0.6042, 0.9618, 0.7872], ["Al", 0.1869, 0.6615, 0.6369], ["O", 0.4834, 0.8413, 0.9184], ["Al", 0.3432, 0.7687, 0.8942], ["Al", 0.3231, 0.2596, 0.749], ["O", 0.1864, 0.642, 0.9121], ["O", 0.0454, 0.4476, 0.7377], ["O", 0.9447, 0.4356, 0.827], ["O", 0.9337, 0.8974, 0.7356], ["Zn", 0.8346, 0.0137, 0.823], ["O", 0.3314, 0.6476, 0.9672], ["Zn", 0.1214, 0.9032, 0.7352], ["O", 0.8532, 0.1641, 0.9651], ["O", 0.2077, 0.3266, 0.757], ["O", 0.4761, 0.5373, 0.8133], ["Al", 0.5637, 0.4617, 0.7932], ["Zn", 0.8537, 0.8188, 0.8781], ["O", 0.2562, 0.1123, 0.7732], ["Zn", 0.1191, 0.1713, 0.7903], ["Zn", 0.7665, 0.3575, 0.806], ["Zn", 0.8597, 0.7654, 0.8102], ["Zn", 0.9351, 0.019, 0.6991], ["O", 0.1093, 0.7163, 0.7237], ["O", 0.3177, 0.9435, 0.8174], ["O", 0.2851, 0.8683, 0.8726], ["O", 0.7242, 0.739, 0.9116], ["O", 0.3071, 0.4906, 0.7083], ["O", 0.1201, 0.3275, 0.8096], ["O", 0.1881, 0.0259, 0.6657], ["Zn", 0.3028, 0.5097, 0.887], ["Al", 0.3362, 0.1137, 0.6894], ["O", 0.9992, 0.7344, 0.8309], ["O", 0.8233, 0.3982, 0.7665], ["Zn", 0.7604, 0.1726, 0.6986], ["Zn", 0.8926, 0.2657, 0.7553], ["Zn", 0.4975, 0.3406, 0.6428], ["O", 0.5224, 0.702, 0.666], ["Zn", 0.845, 0.5018, 0.6458], ["Al", 0.0211, 0.5339, 0.9289], ["O", 0.8612, 0.1032, 0.7278], ["Zn", 0.8231, 0.6784, 0.6923], ["O", 0.5698, 0.3068, 0.8074], ["O", 0.1773, 0.8317, 0.9646], ["O", 0.8543, 0.5309, 0.9203], ["Al", 0.4603, 0.1407, 0.9414], ["O", 0.8099, 0.3063, 0.6655], ["O", 0.1268, 0.5439, 0.6679], ["O", 0.3187, 0.9973, 0.7175], ["Zn", 0.3379, 0.818, 0.9498], ["O", 0.152, 0.3752, 0.8669], ["O", 0.1677, 0.816, 0.6197], ["Zn", 0.6644, 0.3656, 0.7401], ["O", 0.2787, 0.045, 0.9195], ["O", 0.1682, 0.347, 0.964], ["O", 0.4184, 0.5651, 0.9192], ["O", 0.5081, 0.0243, 0.6197], ["Zn", 0.0026, 0.8519, 0.6463], ["O", 0.0114, 0.5194, 0.6192], ["O", 0.644, 0.814, 0.9633], ["Al", 0.2295, 0.3201, 0.6914], ["O", 0.4901, 0.1682, 0.6664], ["Zn", 0.2765, 0.7738, 0.7772], ["O", 0.6681, 0.3269, 0.621], ["Al", 0.2217, 0.4817, 0.741], ["Al", 0.1762, 0.9331, 0.891], ["Al", 0.6435, 0.6663, 0.64], ["O", 0.5875, 0.2184, 0.9146], ["O", 0.9285, 0.3404, 0.9215], ["O", 0.8373, 0.6841, 0.9647], ["Al", 0.1691, 0.0886, 0.9422], ["O", 0.3325, 0.1738, 0.6187], ["Al", 0.4746, 0.0037, 0.7304], ["O", 0.088, 0.1724, 0.9199], ["O", 0.5378, 0.8811, 0.8235], ["O", 0.6632, 0.8407, 0.7616], ["O", 0.6233, 0.1777, 0.7255], ["O", 0.3976, 0.7033, 0.8644], ["Zn", 0.3293, 0.9955, 0.6396], ["O", 0.8198, 0.5655, 0.7268], ["Al", 0.7502, 0.3382, 0.9301], ["O", 0.9845, 0.6863, 0.6694], ["O", 0.0154, 0.511, 0.9654], ["Zn", 0.7493, 0.6832, 0.7473], ["Al", 0.0224, 0.3281, 0.8398], ["Zn", 0.0687, 0.1668, 0.8784], ["Al", 0.3628, 0.8278, 0.8385], ["Al", 0.3418, 0.4994, 0.9528], ["O", 0.5033, 0.3834, 0.7578], ["O", 0.8168, 0.6658, 0.6212], ["O", 0.1261, 0.0248, 0.8651], ["O", 0.8103, 0.1545, 0.6207], ["O", 0.8083, 0.1073, 0.7837], ["O", 0.3271, 0.6676, 0.6179], ["Zn", 0.1513, 0.9341, 0.8329], ["Al", 0.9963, 0.2432, 0.9417], ["O", 0.2825, 0.2139, 0.7128], ["O", 0.4925, 0.8585, 0.7145], ["O", 0.4452, 0.9634, 0.767], ["O", 0.9108, 0.1505, 0.8518], ["O", 0.5194, 0.5112, 0.6186], ["Zn", 0.2902, 0.5123, 0.8075], ["Al", 0.1339, 0.6877, 0.6881], ["O", 0.7356, 0.6113, 0.7859], ["O", 0.3775, 0.3806, 0.669], ["O", 0.3053, 0.8092, 0.6676], ["O", 0.9949, 0.9986, 0.62], ["Al", 0.4884, 0.842, 0.6753], ["Al", 0.9725, 0.5643, 0.7464], ["Al", 0.6529, 0.1661, 0.6438], ["O", 0.4837, 0.4877, 0.9669], ["O", 0.9975, 0.8173, 0.9044], ["Al", 0.0495, 0.6185, 0.8147], ["O", 0.7694, 0.8173, 0.8423], ["O", 0.2363, 0.6641, 0.8179], ["O", 0.3347, 0.1742, 0.9644], ["Al", 0.5161, 0.74, 0.7386], ["O", 0.6654, 0.3222, 0.9641], ["O", 0.4845, 0.0173, 0.9644], ["Al", 0.8511, 0.6944, 0.9285], ["Zn", 0.5588, 0.717, 0.8375], ["Zn", 0.8009, 0.9867, 0.643], ["O", 0.5839, 0.641, 0.7208], ["Zn", 0.0092, 0.3455, 0.6508], ["Al", 0.4918, 0.5526, 0.688], ["Zn", 0.4185, 0.1147, 0.7946], ["O", 0.0576, 0.2112, 0.6767], ["O", 0.0628, 0.6661, 0.778], ["O", 0.8488, 0.8682, 0.6706], ["O", 0.6525, 0.5563, 0.6691], ["Al", 0.8479, 0.9843, 0.7588], ["Zn", 0.1612, 0.1687, 0.6402], ["O", 0.6456, 0.0156, 0.6671], ["O", 0.9453, 0.9723, 0.7918], ["Al", 0.5802, 0.7501, 0.9291], ["O", 0.6727, 0.8201, 0.6187], ["O", 0.0239, 0.0095, 0.9651], ["O", 0.3496, 0.6443, 0.7588], ["O", 0.1415, 0.3209, 0.6207]]}, "definitions": "The barrier for holes is the channel's valence edge less the insulator's, and that for electrons is the insulator's conduction edge less the channel's. By our own rule, the glass's valence edge passes over one filled level for every 20 anions, which in oxides usually puts it 0.2 to 0.7 eV under the highest, and with nitrogen can put it further. Its conduction edge passes over up to as many empty levels that are spread over fewer than ten atoms.", "run_times": ["r²SCAN and HSE06 on the channel's crystal (8 atoms): 8 s on 16 vCPUs (Intel Xeon).", "melt, quench and vibrations of the glass with PET-MAD, 6 runs (135 atoms): 1,698 to 4,208 s each on 4 vCPUs (AMD EPYC, Intel Xeon).", "r²SCAN relaxation of the glass in the DFT code, 6 runs (135 atoms): 118 to 865 s each on 16 vCPUs (AMD EPYC, Intel Xeon).", "levels of the glass in the DFT code, once with HSE06 and twice with dielectric-dependent PBE0, 6 runs (135 atoms): 339 to 530 s each on 16 vCPUs (AMD EPYC).", "melt and quench of the insulator on the channel with PET-MAD, 10 runs (306 atoms): 753 to 2,577 s each on 16 vCPUs (AMD EPYC, Intel Xeon).", "r²SCAN relaxation of the stack in the DFT code, 10 runs (402 atoms): 156 to 491 s each on 16 vCPUs (AMD EPYC, Intel Xeon)."]}